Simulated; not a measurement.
{"formula": "Ce6O5N", "space_group": "C2/m", "property": "electric field gradients and quadrupole couplings", "method": {"name": "r²SCAN", "program": "dft", "known_error": "In our tests on 74 crystals, none a known magnet or with a U, 83 quadrupole couplings lay typically 10% from the measured ones, but small ones can be far off, and in four salts with nearly degenerate d orbitals Fe's Mössbauer splittings were mostly 1.6 to 3 times too large."}, "notes": ["The gradients are for atoms at rest. Vzz is the tensor's principal value of largest size. A coupling is the size of eQVzz/h, for the isotope's tabulated quadrupole moment Q (Stone, IAEA, INDC(NDS)-0833, 2021). A site's number counts its element's sites in the structure's order.", "Spin–orbit coupling is left out, which can move the gradients at and beside Ce. In our tests it moved some heavy elements' by next to nothing, and Bi's in Bi₂Se₃ by over half.", "The gradients are those of the magnetic state, whose order, uneven filling of the orbitals or slight distortion can give a site a gradient or an asymmetry that the structure's symmetry forbids. Where it makes a site's atoms differ, the largest is given. An NQR line leaves out the hyperfine field of that order, which would split it.", "The remaining notes are on the crystal's structure and ground state.", "r²SCAN leaves the 4f electron of trivalent Ce at the Fermi level, which can make an insulator a metal. A partly filled 4f shell has several states in r²SCAN, and a calculation can end in one that is up to 0.1 eV per atom above the lowest.", "Without a U, r²SCAN can turn an insulating oxide or halide with moments into a metal.", "r²SCAN can give a metal moments that are too large, or that the real one lacks, and can choose the wrong order."], "caution": "Some of these results are doubtful; see the notes after them.", "values": {"sites": {"Ce1": {"Vzz_1e21_V_per_m2": null}, "Ce2": {"Vzz_1e21_V_per_m2": null}, "O1": {"Vzz_1e21_V_per_m2": -0.08, "asymmetry": 0.74, "isotope": "17O", "quadrupole_coupling_size_MHz": 0.05, "highest_NQR_line_MHz": 0.014}, "O2": {"Vzz_1e21_V_per_m2": -0.06, "asymmetry": 0.85, "isotope": "17O", "quadrupole_coupling_size_MHz": 0.04, "highest_NQR_line_MHz": 0.011}, "O3": {"Vzz_1e21_V_per_m2": 0.06, "asymmetry": 0.09, "isotope": "17O", "quadrupole_coupling_size_MHz": 0.037, "highest_NQR_line_MHz": 0.011}, "N": {"Vzz_1e21_V_per_m2": -0.07, "asymmetry": 0.43, "Vzz_axis": "towards a neighbouring Ce", "isotope": "14N", "quadrupole_coupling_size_MHz": 0.036, "highest_NQR_line_MHz": 0.031}}}, "structure": {"cell": {"a": 6.162, "b": 10.674, "c": 6.156, "beta": 109.51}, "sites": [["Ce", "4i", 0.2514, 0, 0.7474], ["Ce", "8j", 0.2485, 0.3345, 0.7491], ["O", "2a", 0, 0, 0], ["O", "4g", 0, 0.3361, 0], ["O", "4h", 0, 0.1671, 0.5], ["N", "2d", 0, 0.5, 0.5]], "relaxed_in": "r²SCAN", "starting_structure": "a calculated one from the Alexandria database"}, "ground_state": {"method": "r²SCAN", "program": "dft", "energy_above_hull_meV_per_atom": 0, "magnetic_order": "antiferromagnetic"}, "notes_on_the_results": {"notes": ["In 10²¹ V/m², Vzz comes out as −5.38 (asymmetry 0.25) at Ce1 and −5.09 (asymmetry 0.28) at Ce2. That isn't given as a value, since the f shell may be partly filled, and this calculation can't be relied on for which of its orbitals are filled.", "By Löwdin's projections, N's p orbital along the axis of Vzz holds 1.35 electrons, and the two across it 1.35 each on average. These counts move charge from anions to cations, so they compare only between sites with like neighbours, and to about 0.03 electron. In our tests an imbalance of under 0.2 electron followed the gradient poorly.", "At O1, O2 and O3, a coarser mesh of k-points may change the gradient by up to a quarter, or by 0.04 × 10²¹ V/m² where it is small.", "Where the asymmetry is near 1, Vzz's sign and axis say little."]}, "run_times": {"this_property": ["r²SCAN single point with electric field gradients, 2 runs (12 atoms, spin-polarised): 3.6 min (8×8×8 k-mesh) and 3.8 min (972 k-points) on 16 vCPUs.", "r²SCAN single point (12 atoms, 8×8×8 k-mesh, spin-polarised): 8.8 min on 16 vCPUs (Intel Xeon).", "Together these used 4.3 vCPU-hours."]}}